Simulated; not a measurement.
{"formula": "PuCo2Si2", "space_group": "I4/mmm", "property": "Bader charges", "method": {"name": "r²SCAN, with Bader's analysis of the density", "program": "our DFT code", "known_error": "In our tests on over 100 crystals, our DFT code's and VASP's mean charges of an element differed by 0.01 e in the median, and by about 0.3 e at most, in perchlorates, where our DFT code's match a calculation with all the electrons."}, "notes": ["A Bader charge is not an oxidation state: in a salt it's usually smaller, and in an alloy it also counts how the atoms share the space.", "Our own script averages the atoms' charges, and gives any maximum of the density on a bond between two like atoms of a non-metal or metalloid to those atoms.", "Electrons between the atoms, as in an electride, count as an atom's unless the density has a maximum there.", "The values leave out spin–orbit coupling.", "The remaining notes are on the crystal's structure and ground state.", "A partly filled 5f shell has several states in r²SCAN, and a calculation can end in one that is up to 0.1 eV per atom above the lowest, with another gap and another ranking of the magnetic orders. In our tests, r²SCAN's volumes for metals with moments on plutonium ran from 6% too small to 10% too large.", "The ground state's moments on plutonium are the spins alone, without the orbital moments that spin–orbit coupling brings. The real moments on plutonium, and their order, may be quite different, and in many such metals they vanish.", "DFT can miss strong correlation in the 5f bands of plutonium, so the real states at the Fermi level may be quite different.", "r²SCAN can give a metal moments that are too large, or that the real one lacks, and can choose the wrong order."], "caution": "The crystal's structure or ground state is in some doubt; see the notes after the results.", "values": {"mean_charges_e": {"Pu": 1.39, "Co": -0.58, "Si": -0.12}, "mean_basin_volumes_Å3": {"Pu": 18.9, "Co": 13.1, "Si": 14.1}}, "structure": {"cell": {"a": 3.834, "c": 9.977}, "sites": [["Pu", "2a", 0, 0, 0], ["Co", "4d", 0, 0.5, 0.25], ["Si", "4e", 0, 0, 0.3688]], "relaxed_in": "r²SCAN", "starting_structure": "a calculated one from the Materials Project"}, "ground_state": {"method": "r²SCAN", "program": "our DFT code", "energy_above_hull_meV_per_atom": 0, "magnetic_order": "antiferromagnetic"}, "notes_on_the_results": {"notes": ["The remaining notes are on the crystal's structure and ground state.", "Learned potentials relaxed some other structures of this formula and put them higher, and DFT didn't calculate them, so one may still be lower."]}, "run_times": {"this_property": ["Our DFT code, r²SCAN single point with Bader charges (10 atoms, 588 k-points, spin-polarised): 83 s on 4 vCPUs (AMD EPYC)."]}}